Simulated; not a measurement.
{"formula": "YZrBi", "space_group": "I4/mmm", "property": "plasma frequency and Fermi velocity", "method": {"name": "r²SCAN+rVV10", "program": "The DFT code and BoltzTraP2 26.3.1", "known_error": "In our tests on 28 metals, its plasma frequencies missed the measured ones by 13% in the median and were mostly too high, most of all in the magnets Fe and FeSn, at 1.7 and 2.6 times the measured."}, "notes": ["BoltzTraP2 interpolated the bands from 1411 irreducible k-points. The sums over the Fermi surface are at 300 K, without spin–orbit coupling, averaged over magnetic domains. The plasma frequency is Drude's, unscreened. All electrons are taken to have one mean free path λ, which isn't calculated. Correlations that make electrons heavier are left out.", "These are the figures of the magnetic order that is given, and can change much with that order."], "caution": "The crystal's structure or ground state is in some doubt; see the notes after the results.", "values": {"plasma_frequency_eV": 2.4, "rms_fermi_velocity_1e5_m_per_s": 2.71, "resistivity_times_mean_free_path_1e-16_ohm_m2": 25.5, "lowest_plasma_frequency_eV": 1.84, "highest_plasma_frequency_eV": 2.64, "resistivity_times_mean_free_path_along_best_axis_1e-16_ohm_m2": 21.4, "resistivity_times_mean_free_path_along_worst_axis_1e-16_ohm_m2": 41.2}, "structure": {"cell": {"a": 4.318, "c": 16.908}, "sites": [["Y", "4e", 0, 0, 0.176], ["Zr", "4c", 0, 0.5, 0], ["Bi", "4e", 0, 0, 0.3657]], "relaxed_in": "r²SCAN+rVV10", "starting_structure": "a calculated one, made by putting other elements into a structure from the Materials Project or the Crystallography Open Database and relaxing it with the learned potential PET-OMat"}, "ground_state": {"method": "r²SCAN+rVV10", "program": "dft", "energy_above_hull_meV_per_atom": 53, "magnetic_order": "antiferromagnetic"}, "notes_on_the_results": {"notes": ["The plasma frequency is 2.64 eV in the ab plane and 1.84 along c, with a root mean square of 2.40. On their own k-mesh, these sums have 0.79 states per eV and atom at the Fermi level.", "The resistivity times λ is 21.4 × 10⁻¹⁶ Ω m² in the ab plane and 41.2 along c, with a harmonic mean of 25.5.", "The remaining notes are on the crystal's structure and ground state.", "DFT often gives a metal weak moments that the real one lacks, so this one's may not be real.", "In its magnetic order, a distortion strains the crystal by up to 0.2%, which is averaged out in the structure that is given."]}, "run_times": {"this_property": ["r²SCAN+rVV10 single point with band energies, 8 runs (12 atoms, 288 k-points, spin-polarised): from 48 s (bands at 80 k-points) to 2.1 min (bands at 706 k-points) on 16 vCPUs (Intel Xeon), summing to 12 min.", "BoltzTraP2, band interpolation and Boltzmann transport, 4 runs (12 atoms, 16 bands): from 4 s (80 irreducible k-points) to 11 s (1,411 irreducible k-points) on 4 vCPUs (Intel Xeon), summing to 26 s.", "Together these used 3.2 vCPU-hours."]}}